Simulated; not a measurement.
{"formula": "CsMo(SO4)2", "space_group": "P-3", "property": "magnetic ordering temperature, exchange couplings and magnons", "method": {"name": "r²SCAN+U (U = 2.7 eV on Mo) fit to collinear orders' energies, with a classical Monte Carlo", "program": "The DFT code and UppASD 6.0.2", "known_error": "On oxides and fluorides with a U it was mostly too low, and came within a quarter of the measured ordering temperature for 7 of 9 in our first test but only 1 of 11 in a second, where it gave 0.1 to 2 times the measured one, and it was far too high for a ferromagnetic iodide."}, "notes": ["These values belong to the calculated collinear order, which may well not be the real one, and another order would have others.", "The couplings are from the energies of collinear orders, with the relaxed crystal held. 6 runs were made, in cells of up to 24 atoms. The k-meshes have 24 to 36 points.", "The Curie–Weiss temperature is much rougher than an ordering temperature, and can have the wrong sign where couplings compete.", "A coupling's neighbours are the number of such pairs that an atom of its first site has, on average.", "With the same couplings, quantum spins S would have mean-field and Curie–Weiss temperatures (S + 1)/S times as large as these classical ones.", "With a U the couplings and magnons may still be too strong. Classical spins order too low, which can hide that in the temperature.", "The remaining notes are on the crystal's structure and ground state.", "The gap in r²SCAN+U may be too narrow, but a U on Mo or W can also open a gap in a crystal that is really a metal.", "r²SCAN+U can choose the wrong magnetic order, or give one to a crystal that really has none."], "caution": "Some of these results are doubtful; see the notes after them.", "structure": {"cell": {"a": 4.967, "c": 8.938}, "sites": [["Cs", "1a", 0, 0, 0], ["Mo", "1b", 0, 0, 0.5], ["S", "2d", "1/3", "2/3", 0.3014], ["O", "2d", "1/3", "2/3", 0.139], ["O", "6g", 0.0683, 0.3701, 0.3576]], "relaxed_in": "r²SCAN+U (U = 2.7 eV on Mo)", "starting_structure": "a calculated one from the Alexandria database"}, "values": {"curie_temperature_K": 4.1, "mean_field_temperature_K": 8.6, "curie_weiss_temperature_K": 8.6, "model_keeps_the_order": true, "magnon_bandwidth_meV": 2.2, "mean_spins_with_what_they_induce_μB": {"Mo": 3.0}, "chief_couplings": [{"pair": "Mo–Mo", "distance_Å": 4.97, "neighbours": 6, "J_meV": 0.37}, {"pair": "Mo–Mo", "distance_Å": 8.94, "neighbours": 2, "J_meV": 0.0}]}, "ground_state": {"method": "r²SCAN+U", "program": "dft", "energy_above_hull_meV_per_atom": 0, "magnetic_order": "ferromagnetic", "kind_of_order_is_decided_in_this_method": false}, "notes_on_the_results": {"notes": ["They are fitted to E = −Σ J e·e over pairs of unit vectors, so a positive J favours parallel spins. There are 2 couplings, out to 8.9 Å, which take in those of longer bonds. The fit has no separate term for one bond within that reach, at 8.60 Å, so its coupling is either missing or taken in by others. The fit misses the energies by 0.00 meV per spin, where those energies span 1.5 meV per spin.", "All of one atom's couplings add up to: Mo +2.21 meV.", "In the model this order is stable against every small turn, so no spiral, canting or other order lies lower.", "In one direction its order has next to no stiffness, since its layers or chains are hardly coupled or since couplings cancel, and a lone layer or chain of such spins never quite orders. So the Monte Carlo's figure is only an estimate: the temperature at which the order spreads across the finite sample that was simulated, or across one of its layers. Whether and where the real crystal orders would depend on its anisotropy and on quantum fluctuations, which are left out.", "The magnons are from linear spin-wave theory without anisotropy, and some spins twist almost freely, at least in one direction, so no stiffness is given for the long waves.", "The remaining notes are on the crystal's structure and ground state.", "The magnetic order is undecided, since the lowest states are too close to rank with confidence."]}, "run_times": {"this_property": ["r²SCAN+U single point, 4 runs (24 atoms, spin-polarised): from 10 s to 41 s (both of those: 24 k-points) on 16 vCPUs (Intel Xeon), summing to 77 s.", "r²SCAN+U single point, 2 runs (24 atoms, 36 k-points, spin-polarised): 28 to 29 s each on 4 vCPUs (Intel Xeon).", "UppASD, classical Heisenberg Monte Carlo temperature scan with the model's ground state and spin waves (1 spin and 4 couplings per cell, supercells of some thousands of spins): 20 s on 16 vCPUs (AMD EPYC).", "Together these used 30 vCPU-minutes."]}}